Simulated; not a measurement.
{"formula": "SrLaMn2O6", "space_group": "I-42m", "property": "magnetic ordering temperature, exchange couplings and magnons", "method": {"name": "r²SCAN linear response, with a classical Monte Carlo", "program": "The DFT code and UppASD 6.0.2"}, "notes": ["The spins are turned slightly, with all the electrons free to relax, and the energy is mapped on E = −Σ J e·e over pairs of unit vectors, so a positive J favours parallel spins.", "The response leaves out the U with which the crystal was relaxed.", "The Curie–Weiss temperature is much rougher than an ordering temperature, and can have the wrong sign where couplings compete.", "A coupling's neighbours are the number of such pairs that an atom of its first site has, on average.", "The remaining notes are on the crystal's structure and ground state.", "r²SCAN+U can choose the wrong magnetic order, or give one to a crystal that really has none."], "caution": "Some of these results are doubtful; see the notes after them.", "structure": {"cell": {"a": 5.431, "c": 7.807}, "sites": [["Sr", "2a", 0, 0, 0], ["La", "2b", 0, 0, 0.5], ["Mn", "4d", 0, 0.5, 0.25], ["O", "4c", 0, 0.5, 0], ["O", "8i", 0.2156, 0.2156, 0.2553]], "relaxed_in": "r²SCAN+U (U = 1.7 eV on Mn)", "starting_structure": "a calculated one from the Alexandria database"}, "values": {"curie_temperature_K": 292, "mean_field_temperature_K": 339, "curie_weiss_temperature_K": 339, "model_keeps_the_order": true, "magnon_bandwidth_meV": 72, "spin_wave_stiffness_meV_Å2": 326, "exchange_stiffness_pJ_per_m": 7.9, "mean_spins_with_what_they_induce_μB": {"Mn": 3.5}, "chief_couplings": [{"pair": "Mn–Mn", "distance_Å": 3.84, "neighbours": 4, "J_meV": 4.1}, {"pair": "Mn–Mn", "distance_Å": 3.9, "neighbours": 2, "J_meV": 14.4}, {"pair": "Mn–Mn", "distance_Å": 5.43, "neighbours": 4, "J_meV": 0.9}, {"pair": "Mn–Mn", "distance_Å": 5.48, "neighbours": 8, "J_meV": -0.12}, {"pair": "Mn–Mn", "distance_Å": 7.68, "neighbours": 4, "J_meV": 4.9}, {"pair": "Mn–Mn", "distance_Å": 7.81, "neighbours": 2, "J_meV": 6.7}, {"pair": "Mn–Mn", "distance_Å": 11.71, "neighbours": 2, "J_meV": 1.0}]}, "measured": ["Measured on La0.5Sr0.5MnO3 (alloy): Curie temperature 310 K (ceramic, approximate, oxygen content near 3)."], "ground_state": {"method": "r²SCAN+U", "program": "dft", "energy_above_hull_meV_per_atom": 0, "magnetic_order": "ferromagnetic"}, "notes_on_the_results": {"notes": ["An oxide or a halide without a gap is often a false metal, whose couplings can be far from the real crystal's.", "In this calculation it is a metal.", "All of one atom's couplings add up to: Mn +87.7 meV. The model fades them out between 12 and 24 Å, and each sum is of the faded ones, though the chief couplings are given whole.", "In the model this order is stable against every small turn, so no spiral, canting or other order lies lower.", "The magnons are from linear spin-wave theory without anisotropy. Their stiffness is the geometric mean of three principal values that run from 280 to 430 meV Å². The higher magnons would be broadened by the electrons' spin flips.", "The response is on a k-mesh of 729 points, with a smearing of 0.1 eV.", "A metal's distant couplings converge slowly. In our test on 142 metals of up to 16 atoms, by the force theorem, a k-mesh 1.5 times as fine, with the couplings faded out by 36 Å, changed the mean-field temperature by a median 1%. It changed those stiffnesses and magnon speeds that we would give as values by a median 3%, and one in ten by over 14%, and it reversed the order's stability against small turns in 9 of the metals.", "The remaining notes are on the crystal's structure and ground state.", "The crystal comes out as a metal with its U, which suits insulators: a U favours moments, and an order of charges or orbitals that would open a gap can be missed."]}, "run_times": {"this_property": ["r²SCAN single point (10 atoms, 5×5×5 k-mesh, spin-polarised, light settings): 18 s on 4 vCPUs (AMD EPYC).", "r²SCAN single point with exchange couplings (10 atoms, 9×9×9 k-mesh, spin-polarised): 7.4 min on 8 vCPUs (Intel Xeon).", "UppASD, classical Heisenberg Monte Carlo temperature scan with the model's ground state and spin waves (2 spins and 1,012 couplings per cell, supercells of some thousands of spins): 4.6 min on 2 vCPUs (AMD EPYC).", "Together these used 70 vCPU-minutes."]}}